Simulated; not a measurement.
{"formula": "PaCl4F", "space_group": "I4/m", "property": "refractive index and optical absorption", "method": {"name": "r²SCAN+rVV10 by independent particles, moved to HSE06's gap, without excitons, local fields, phonons or spin–orbit coupling", "program": "dft", "known_error": "In our tests on 54 crystals with direct gaps over 1.2 eV, it missed the refractive index measured below the gap by 3% on average, while Abbe numbers were about a quarter too high, and absorption near the edge was often only half the measured."}, "notes": ["The onsets share the error of HSE06's gap. In our three tests on gaps that end in an empty f level, HSE06 without spin–orbit coupling lay 0 to 1.1 eV above the measured optical gap.", "Coordinates of k are in the reciprocal axes of the conventional cell.", "The remaining notes are on the crystal's structure and ground state.", "Few compounds of Pa have been made, so a missing competing phase is likelier than usual.", "Where empty 5f levels set the gap, that in r²SCAN+rVV10 can be far narrower than a hybrid functional's, and we haven't tested it against measurement.", "With spin–orbit coupling a gap in r²SCAN+rVV10 is usually too narrow, so it needn't be nearer the real one than the gap without."], "caution": "Some of these results are doubtful; see the notes after them.", "structure": {"cell": {"a": 8.584, "c": 4.516}, "sites": [["Pa", "2a", 0, 0, 0], ["Cl", "8h", 0.0797, 0.2799, 0], ["F", "2b", 0, 0, 0.5]], "relaxed_in": "r²SCAN+rVV10", "starting_structure": "a calculated one from the Alexandria database"}, "values": {"refractive_index_at_long_wavelengths": 1.81, "electronic_permittivity": 3.27, "refractive_index_at_589_nm": 1.86, "refractive_index_at_589_nm_by_polarisation": {"across c": 1.96, "along c": 1.63}, "birefringence_at_long_wavelengths": 0.288, "birefringence_at_589_nm": 0.326, "abbe_number": 23, "onset_of_direct_absorption_at_1_per_μm_eV": 4.14, "onset_above_band_gap_eV": 0.17, "onset_of_direct_absorption_at_10_per_μm_eV": 4.36, "direct_absorption_at_589_nm_per_μm": 0, "efficiency_of_an_ideal_solar_cell_0.5_μm_thick_by_direct_absorption_percent": 0.0}, "ground_state": {"method": "r²SCAN+rVV10", "program": "dft", "energy_above_hull_meV_per_atom": 23, "magnetic_order": "none"}, "notes_on_the_results": {"notes": ["Every transition is moved up by 1.35 eV, which makes the least direct gap 4.04 eV, as in HSE06. The band gap in HSE06 is 3.98 eV, and without phonons nothing is absorbed between the two.", "The transition across r²SCAN+rVV10's least direct gap, at a point near k = (0.03, 0.64, 0), is forbidden or nearly so: its Kane energy 2|p|²/m is under 0.01 eV. No transition at that point up to 3.0 eV higher has a mean Kane energy of 1 eV.", "The polarisations' onsets lie close together: their spread, from where one reaches 1 per μm to where all do, is 0.02 eV.", "Up to 11 eV, the mean ε₂, smoothed by 0.1 eV, has peaks of 1.7 at 4.5 eV, 4.1 at 5.1 eV, 4.7 at 7.4 eV and 3.9 at 8.1 eV.", "Local fields would lower the index and the absorption most for light polarised perpendicular to its chains. If p, d or f levels of Pa form a band edge, spin–orbit coupling mixes them, which can brighten a weak or forbidden transition, though not one that parity forbids. r²SCAN+rVV10 misplaces the f levels of Pa, so the transitions from or to them are unreliable.", "Spin–orbit coupling, which is left out, narrows the least direct gap by 0.16 eV, and may move the onsets by as much."]}, "run_times": {"this_property": ["HSE06 single point with band energies (6 atoms, 81 k-points, bands at 5 k-points): 52 s on 16 vCPUs (AMD EPYC).", "r²SCAN+rVV10 single point with independent-particle optics (6 atoms, 96 k-points, 48-point k-mesh for the optics, 67 bands, k·p interpolation between the k-points): 16 s on 4 vCPUs (AMD EPYC).", "r²SCAN+rVV10 single point with independent-particle optics (6 atoms, 96 k-points, 1 k-point for the optics, 26 empty bands): 14 s on 4 vCPUs (AMD EPYC).", "Together these used 16 vCPU-minutes."]}}